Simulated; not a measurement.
{"formula": "V4Pt2CN", "space_group": "P-3m1", "property": "orbital make-up of the electronic states", "method": {"name": "r²SCAN, with Löwdin's projections of the states", "program": "our DFT code", "known_error": "In our tests on 61 crystals, our DFT code and VASP agreed within 0.05 eV on a centre and 1 point on a share nine times in ten, but another choice of orbitals often changes a share by 10 to 60% of itself, and typically moves a centre by 0.1 eV, or by 0.3 for an early metal's d and 0.7 for a metal's p."}, "notes": ["Our DFT code projects the states on free atoms' orbitals, made orthogonal by Löwdin's method, and our own script averages over energy, so counts and shares are approximate.", "A shell's centre is the mean energy of the middle 80% of its filled states, over all its element's atoms, and its marks are the means around their 10% and 90% points. Its count includes its share of the bonds, so a formally empty shell has one too.", "What a shell has below the lowest energy that is counted, as in the 2s bands of N, O and F, is left out, so its count can be short.", "Energies are from the Fermi level, and states are counted down to −12 eV. A shell may have gaps between its marks, so its centre is a mean and needn't be a level. Weight in a distant band can pull a mark far out, and the centre too.", "Densities of states are of both spins, and are converged to about 5%, except beside narrow peaks and in dips. Those at the Fermi level are averaged over about 0.1 eV, so beside a steep edge they take in its tail.", "The rest of the states lies in shells that aren't named, such as most elements' outer s, or in no orbital, as between the atoms. Most metals' empty p shells aren't projected on, so their neighbours' counts and shares take in part of that weight.", "These states are calculated without spin–orbit coupling, which would split Pt 5d."], "caution": "The crystal's structure or ground state is in some doubt; see the notes after the results.", "structure": {"cell": {"a": 2.88, "c": 12.966}, "sites": [["V", "2d", "1/3", "2/3", 0.0852], ["V", "2d", "1/3", "2/3", 0.4175], ["Pt", "2d", "1/3", "2/3", 0.7485], ["C", "1a", 0, 0, 0], ["N", "1b", 0, 0, 0.5]], "relaxed_in": "r²SCAN", "starting_structure": "a calculated one, made by putting other elements into a structure from the Materials Project or the Crystallography Open Database and relaxing it with the learned potential PET-OMat"}, "values": {"filled_shells": {"V 3d": {"electrons_per_atom": 3.8, "centre_eV": -2.79, "lower_mark_eV": -6.6, "upper_mark_eV": -0.4}, "Pt 5d": {"electrons_per_atom": 8.9, "centre_eV": -3.92, "lower_mark_eV": -5.7, "upper_mark_eV": -1.6}, "C 2p": {"electrons_per_atom": 3.3, "centre_eV": -4.75, "lower_mark_eV": -6.5, "upper_mark_eV": -3.3}, "N 2p": {"electrons_per_atom": 4.1, "centre_eV": -6.81, "lower_mark_eV": -8.1, "upper_mark_eV": -5.2}}, "states_at_the_fermi_level_per_eV_per_atom": 0.62, "mean_states_per_eV_per_atom_in_ranges_from_the_fermi_level": {"−1.5 to 0 eV": 0.69, "−0.3 to 0 eV": 0.62, "0 to 0.3 eV": 0.65, "0 to 1.5 eV": 1.01}, "shares_at_the_fermi_level_percent": {"V 3d": 70, "Pt 5d": 21, "N 2p": 2, "C 2p": 1, "the rest": 6}, "states_at_the_fermi_level_per_eV_per_atom_of_its_element": {"V 3d": 0.86, "Pt 5d": 0.53, "C 2p": 0.045, "N 2p": 0.075}}, "ground_state": {"method": "r²SCAN", "program": "our DFT code", "energy_above_hull_meV_per_atom": 46, "magnetic_order": "antiferromagnetic", "kind_of_order_is_decided_in_this_method": false}, "notes_on_the_results": {"notes": ["Within 1.5 eV of the Fermi level the density of states, per eV and atom and averaged over about 0.1 eV, is highest (1.62) at +1.15 eV. Within 1.5 eV of the Fermi level it is lowest (0.47) at −1.35 eV.", "The remaining notes are on the crystal's structure and ground state.", "The magnetic order is undecided, since the lowest states are too close to rank with confidence. DFT often gives a metal weak moments that the real one lacks, so this one's may not be real."]}, "run_times": {"this_property": ["Our DFT code, r²SCAN single point with density of states, 2 runs (8 atoms, 3,380-point k-mesh for the density of states, spin-polarised): 51 s (588 k-points) and 1.9 min (2,205 k-points) on 16 vCPUs (AMD EPYC)."]}}